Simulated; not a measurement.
{"subject": "4H-SiC with Pb on 1.56% of the C sites (7.6×10²⁰ cm⁻³)", "series": ["Dopants on 1.56% of the C sites of 4H-SiC (7.6×10²⁰ cm⁻³)", "Pb on C in 4H-SiC"], "host": {"name": "4H-SiC", "space_group": "P6_3mc", "conventional_vectors_ang": {"a": [1.539, -2.665, 0.0], "b": [-3.078, 0.0, 0.0], "c": [0.0, 0.0, -10.077]}, "about": "Its lattice was relaxed beforehand in our DFT code, with r²SCAN.", "conduction_edge_at": "M", "valence_edge_at": "Γ"}, "cell": {"about": "One neutral dopant in a periodic cell with the undoped lattice, so the dopants form an ordered array, all of them substitutional, with no pairs, clusters or compensating defects. It doesn't show whether so much can be dissolved, or how much of it would be active in a real sample. In particular, one neutral dopant can't form a negative DX centre by taking another's electron.", "formula": "Si64C63Pb", "nearest_dopants_apart_ang": 10.1, "vectors_ang": [[0.0, 0.0, 10.077], [12.311, 0.0, 0.0], [-6.156, 10.662, 0.0]]}, "structure": {"method": "r²SCAN in VASP 6.6.1 (our patched build), on a k-mesh of 3×3×3, through Γ, with our own optimiser. PBEsol first relaxed 12 starts with no symmetry in a cell of 72 atoms: the dopant on each of the 2 distinct sites, and on the best one or two, with its neighbours moved out or in, with a bond broken in either of two ways, and shaken. r²SCAN then relaxed the lowest few there, each with the symmetry that it nearly had, and the best once more with no symmetry and a bond stretched. The lowest, and up to three others that might be lower at this concentration, were then relaxed in this cell. A form with less symmetry is taken only if it's lower by about 0.03 eV. In r²SCAN, a dopant whose valence differs from the replaced atom's began with a moment, and unless one is given lost it, or was lower without it. A hybrid's own relaxation, which wasn't run, might trap a carrier that this leaves free.", "site": "C 2b, beside 4 Si (hexagonal)", "point_group": "3m", "keeps_the_site's_symmetry": true, "dopant's_move_ang": 0.02, "bonds_ang": ["Si 2.300", "Si 2.300", "Si 2.300", "Si 2.311"], "the_replaced_atom's_bonds_ang": ["Si 1.883", "Si 1.883", "Si 1.883", "Si 1.895"], "atoms_near_the_dopant_ang": ["Pb 0.000 0.000 0.000", "Si 1.872 1.081 0.785", "Si -1.872 1.081 0.785", "Si 0.000 -2.162 0.785", "Si 0.000 0.000 -2.311", "C 1.587 -2.759 0.014", "C 3.182 0.005 0.014", "C -1.596 2.754 0.014", "C 1.596 2.754 0.014", "C -3.182 0.005 0.014", "C -1.587 -2.759 0.014", "C 1.596 0.922 -2.613", "C -1.596 0.922 -2.613", "C 0.000 -1.843 -2.613", "C 1.598 0.923 2.626", "C -1.598 0.923 2.626", "C 0.000 -1.845 2.626", "Si 0.000 3.560 0.639", "Si 3.083 -1.780 0.639", "Si -3.083 -1.780 0.639", "Si -1.552 2.668 -1.886", "Si 1.535 -2.678 -1.886", "Si 3.087 0.010 -1.886", "Si 1.552 2.668 -1.886", "Si -3.087 0.010 -1.886", "Si -1.535 -2.678 -1.886", "Si 1.551 -0.896 3.162", "Si 0.000 1.791 3.162", "Si -1.551 -0.896 3.162"], "other_forms": [{"energy_over_it_eV": 0.08, "site": "C 2a, beside 4 Si (quasi-cubic)", "point_group": "3m", "keeps_the_site's_symmetry": true, "dopant's_move_ang": 0.05, "bonds_ang": ["Si 2.298", "Si 2.305", "Si 2.305", "Si 2.305"]}], "notes": ["Another site or form lies close, and the other methods might prefer it."]}, "lattice_strain": {"method": "r²SCAN in VASP 6.6.1 (our patched build): the doped cell's stress, less the undoped cell's and corrected for the plane waves' cutoff and the forces left on its atoms, over the host's stiffness. This is the strain that would free the cell, to first order, averaged over the dopant's orientations. It includes the free carriers' own effect. The bands below are at the undoped lattice, and the gap's further change is the undoped host's under this strain, in r²SCAN.", "known_error": "Against measured lattices, for 17 dopants in Si, Ge, diamond, GaAs, GaSb and two oxides, the median error in the strain over the dopants' density was 0.25 Å³, or 9%, with every sign right, which passed our check. In those oxides, Nb's in SrTiO₃ was 1% too large, and Sn's in In₂O₃ 37% too small. It has no layered host.", "mean_linear_strain_percent": 0.641, "by_axis_percent": {"across c": 0.635, "along c": 0.654}, "linear_strain_over_the_dopants'_density_ang3": 8.48, "gap's_further_change_eV": -0.01}, "bands": {"method": "Each method is a self-consistent run in VASP 6.6.1 (our patched build) on the structure above, with a Gaussian smearing of 0.08 eV and no spin–orbit coupling. Our own script unfolds its orbitals by projecting them on the host's Bloch states. A doped cell's band edge is where most of the weight of the host's edge state has gone, so the dopant's own states may lie in the gap beyond it. Where the dopant splits degenerate states, an edge or valley is the mean of those that fold onto one k-point of the cell. Changes are from the same cell with no dopant, and an edge's own shift is against the mean potential at the cores of the host's atoms beyond the dopant's neighbours. A share on an atom is that of the weight within all the atoms' spheres. Carriers count as free where over half of their orbital (or 35%, if that gives a whole number of them) lies on the host's few states nearest the edge, or nearly all on its nearest dozen, and the edge itself holds some. Two filled orbitals that share one such state evenly count as one. The plane waves reach 430 eV, with the PAW files C_GW, Pb_d_GW and Si_GW. HSE06 takes Pb_d for the dopant. The array folds host states near the conduction edge onto each other, and the dopant's self-consistent potential mixes them. The scattering potential is the root-mean-square matrix element between those that first become nearly level, about 0.00 eV from the edge and 1.18 Å⁻¹ apart, times the cell's volume. Where a second band is nearly level at the same wavevector, the mean includes the element with it too, which may be zero by symmetry. In the Born approximation the rate of scattering between them goes as its square. It isn't a mobility, and says nothing of scattering between other states. It's left out where the dopant mixes them strongly with further levels. Levels are from the doped cell's valence edge, and their ranges are over the k-points that were run. The dopant's own are the states with over a quarter of their weight on it, within the energies that were looked at.", "known_error": "For 11 isovalent dopants in tetrahedral hosts and In₂O₃, HSE06's change of gap, with the lattice free, always had the measured sign, and a median error of 0.02 eV, or 18% (15 to 34% in the meta-GGAs). It missed our check on the differences between one host's dopants. In our tests on F in ZnO and Al in Si, a cutoff of 620 eV with finer grids moved the meta-GGAs' change of gap, Fermi level and mass by at most 1%. For Al in 54 atoms of Si, a finer k-mesh moved HSE06's by 3%, 1% and under 1%. The array's shape matters. For 147 dopants in two shapes of cell, scaled to one concentration, r²SCAN's change of gap differed by a median of 0.012 eV (28% of it), and for one in ten by over 0.04 eV, or more than its own size.", "HSE06, a screened hybrid": {"k_mesh": "2×2×2, shifted off Γ", "spin": "It was run without spin.", "outcome": "It gives no free carriers.", "undoped_gap_eV": 3.136, "gap_change_eV": 0.108, "conduction_edge": {"shift_eV": -0.032, "weight_kept_percent": 89, "on_the_dopant_percent": 2.1, "split_between": [{"shift_eV": -0.213, "weight_percent": 25}, {"shift_eV": 0.034, "weight_percent": 71}]}, "valence_edge": {"shift_eV": -0.14, "weight_kept_percent": 83, "on_the_dopant_percent": 1.2, "split_between": [{"shift_eV": -0.14, "weight_percent": 83}, {"shift_eV": 1.187, "weight_percent": 13}]}, "gap_between_the_cell's_filled_and_empty_bands_at_the_k_points_run_eV": 1.735, "conduction_band_at_the_level_that_one_electron_for_each_dopant_would_reach": {"slope_over_the_undoped_band's": 0.96, "at_each_pair_of_k_points": [0.97, 0.96], "with_only_the_seven_nearest_put_down_to_the_array": 0.96, "with_the_array's_own_slowing": 0.96, "weight_kept_percent": 95, "on_the_dopant_percent": 2.7, "mostly_in_its_shell": "p", "on_the_replaced_atom_when_undoped_percent": 0.3}, "scattering_potential_for_electrons_eV_ang3": 100.0, "impurity_bands_in_the_gap": [{"range_at_its_few_k_points_eV": [0.8, 1.33], "on_the_dopant_percent": 32, "on_its_neighbours_percent": 21, "can_hold_electrons": 6}], "dopant's_own_levels": [{"shell": "p", "range_at_its_few_k_points_eV": [0.8, 0.87], "on_the_dopant_percent": 33}, {"shell": "p", "range_at_its_few_k_points_eV": [1.19, 1.32], "on_the_dopant_percent": 31}], "energies_looked_at_eV": [-1.2, 6.7], "notes": ["The cell's own gap is narrower than that between these edges, since other states lie between them.", "Its k-mesh is too coarse to give a wide band's mean level or filling, and may part one such band into several entries."]}, "r²SCAN, a meta-GGA": {"k_mesh": "4×4×4, shifted off Γ", "spin": "It was run without spin.", "outcome": "It gives no free carriers.", "undoped_gap_eV": 2.605, "gap_change_eV": 0.107, "conduction_edge": {"shift_eV": -0.029, "weight_kept_percent": 90, "on_the_dopant_percent": 2.3, "split_between": [{"shift_eV": -0.21, "weight_percent": 25}, {"shift_eV": 0.039, "weight_percent": 70}]}, "valence_edge": {"shift_eV": -0.136, "weight_kept_percent": 82, "on_the_dopant_percent": 1.2, "split_between": [{"shift_eV": -0.136, "weight_percent": 82}, {"shift_eV": 1.13, "weight_percent": 13}]}, "gap_between_the_cell's_filled_and_empty_bands_at_the_k_points_run_eV": 1.265, "conduction_band_at_the_level_that_one_electron_for_each_dopant_would_reach": {"slope_over_the_undoped_band's": 0.96, "at_each_pair_of_k_points": [0.96, 0.96], "with_only_the_seven_nearest_put_down_to_the_array": 0.96, "with_the_array's_own_slowing": 0.96, "weight_kept_percent": 94, "on_the_dopant_percent": 3.0, "mostly_in_its_shell": "p", "on_the_replaced_atom_when_undoped_percent": 0.3}, "scattering_potential_for_electrons_eV_ang3": 110.0, "impurity_bands_in_the_gap": [{"mean_eV": 0.94, "range_eV": [0.73, 1.27], "filled_percent": 100, "on_the_dopant_percent": 31, "on_its_neighbours_percent": 21, "can_hold_electrons": 6}], "dopant's_own_levels": [{"shell": "p", "lies": "in the gap", "mean_eV": 0.94, "range_eV": [0.73, 1.26], "filled_percent": 100, "on_the_dopant_percent": 31}], "energies_looked_at_eV": [-1.1, 6.1], "notes": ["The cell's own gap is narrower than that between these edges, since other states lie between them."]}, "TASK, a meta-GGA made for band gaps": {"k_mesh": "4×4×4, shifted off Γ", "spin": "It was run without spin.", "outcome": "It gives no free carriers.", "undoped_gap_eV": 2.955, "gap_change_eV": 0.1, "conduction_edge": {"shift_eV": -0.038, "weight_kept_percent": 91, "on_the_dopant_percent": 2.4, "split_between": [{"shift_eV": -0.255, "weight_percent": 26}, {"shift_eV": 0.049, "weight_percent": 69}]}, "valence_edge": {"shift_eV": -0.138, "weight_kept_percent": 82, "on_the_dopant_percent": 1.2, "split_between": [{"shift_eV": -0.138, "weight_percent": 82}, {"shift_eV": 1.224, "weight_percent": 13}]}, "gap_between_the_cell's_filled_and_empty_bands_at_the_k_points_run_eV": 1.476, "conduction_band_at_the_level_that_one_electron_for_each_dopant_would_reach": {"slope_over_the_undoped_band's": 0.98, "at_each_pair_of_k_points": [0.98, 0.98], "with_only_the_seven_nearest_put_down_to_the_array": 0.98, "with_the_array's_own_slowing": 0.98, "weight_kept_percent": 93, "on_the_dopant_percent": 3.0, "mostly_in_its_shell": "p", "on_the_replaced_atom_when_undoped_percent": 0.3}, "scattering_potential_for_electrons_eV_ang3": 130.0, "impurity_bands_in_the_gap": [{"mean_eV": 1.03, "range_eV": [0.81, 1.36], "filled_percent": 100, "on_the_dopant_percent": 32, "on_its_neighbours_percent": 20, "can_hold_electrons": 6}], "dopant's_own_levels": [{"shell": "p", "lies": "in the gap", "mean_eV": 1.03, "range_eV": [0.81, 1.36], "filled_percent": 100, "on_the_dopant_percent": 33}], "energies_looked_at_eV": [-1.2, 6.6], "notes": ["The cell's own gap is narrower than that between these edges, since other states lie between them."]}, "LAK, a meta-GGA made for gaps and bonding": {"k_mesh": "4×4×4, shifted off Γ", "spin": "It was run without spin.", "outcome": "It gives no free carriers.", "undoped_gap_eV": 3.008, "gap_change_eV": 0.087, "conduction_edge": {"shift_eV": -0.047, "weight_kept_percent": 88, "on_the_dopant_percent": 2.2, "split_between": [{"shift_eV": -0.291, "weight_percent": 23}, {"shift_eV": -0.042, "weight_percent": 7}, {"shift_eV": 0.041, "weight_percent": 65}]}, "valence_edge": {"shift_eV": -0.133, "weight_kept_percent": 83, "on_the_dopant_percent": 1.1, "split_between": [{"shift_eV": -0.133, "weight_percent": 83}, {"shift_eV": 1.217, "weight_percent": 12}]}, "gap_between_the_cell's_filled_and_empty_bands_at_the_k_points_run_eV": 1.5, "conduction_band_at_the_level_that_one_electron_for_each_dopant_would_reach": {"slope_over_the_undoped_band's": 0.95, "at_each_pair_of_k_points": [0.95, 0.95], "with_only_the_seven_nearest_put_down_to_the_array": 0.95, "with_the_array's_own_slowing": 0.95, "weight_kept_percent": 92, "on_the_dopant_percent": 3.0, "mostly_in_its_shell": "p", "on_the_replaced_atom_when_undoped_percent": 0.3}, "impurity_bands_in_the_gap": [{"mean_eV": 1.04, "range_eV": [0.84, 1.35], "filled_percent": 100, "on_the_dopant_percent": 32, "on_its_neighbours_percent": 22, "can_hold_electrons": 6}], "dopant's_own_levels": [{"shell": "p", "lies": "in the gap", "mean_eV": 1.04, "range_eV": [0.84, 1.35], "filled_percent": 100, "on_the_dopant_percent": 32}], "energies_looked_at_eV": [-1.1, 6.5], "notes": ["The cell's own gap is narrower than that between these edges, since other states lie between them."]}, "agreement": "The methods agree on the number of free carriers. At the undoped lattice the gap widens in HSE06, r²SCAN, TASK and LAK."}, "run_times": ["PBEsol relaxation of a doped cell in VASP, 12 runs (72 atoms): 142 to 519 s each on 8 vCPUs (AMD EPYC, Intel Xeon).", "r²SCAN relaxation of a doped cell in VASP, 2 runs (72 atoms): 470 to 756 s each on 16 vCPUs (AMD EPYC).", "r²SCAN relaxation of a doped cell in VASP, 3 runs (72 to 128 atoms): 777 to 1,125 s each on 32 vCPUs (AMD EPYC, Intel Xeon).", "r²SCAN stress of the doped cell in VASP (128 atoms): 953 s on 32 vCPUs (AMD EPYC).", "r²SCAN stress of the undoped cell in VASP (128 atoms): 677 s on 32 vCPUs (AMD EPYC).", "r²SCAN bands of the doped cell in VASP (128 atoms): 993 s on 32 vCPUs (AMD EPYC).", "r²SCAN bands of the undoped cell in VASP (128 atoms): 882 s on 32 vCPUs (AMD EPYC).", "TASK bands of the doped cell in VASP (128 atoms): 1,252 s on 32 vCPUs (AMD EPYC).", "TASK bands of the undoped cell in VASP (128 atoms): 765 s on 32 vCPUs (AMD EPYC).", "LAK bands of the doped cell in VASP (128 atoms): 1,019 s on 32 vCPUs (AMD EPYC).", "LAK bands of the undoped cell in VASP (128 atoms): 744 s on 32 vCPUs (Intel Xeon).", "HSE06 bands of the doped cell in VASP (128 atoms): 5,847 s on 32 vCPUs (Intel Xeon).", "HSE06 bands of the undoped cell in VASP (128 atoms): 5,577 s on 32 vCPUs (AMD EPYC)."]}